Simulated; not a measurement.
{"formula": "BiOBr", "space_group": "P4/nmm", "property": "the electronic and static permittivities, Born charges and optical vibrations at Γ", "method": {"name": "the dielectric response, starting from the crystal as relaxed in LDA", "program": "our DFT code", "run_in": "LDA", "as_run": ["Our DFT code calculated the response to a field and the vibrations at Γ by perturbation theory in LDA, for the relaxed crystal. The k-mesh may be coarse for the vibrations. It wasn't refined further, since a small error in their forces would change the static permittivity by under 4%."], "by_quantity": ["birefringence: LDA, of the electrons alone, at long wavelengths; in size", "refractive index: LDA, of the electrons alone, at long wavelengths"], "in_general": "Perturbation theory gives the electronic permittivity and, except in most magnets, the Born charges. Where it can't take the ground state's functional, another stands in. Harmonic vibrations give the ions' part. Against measurements, r²SCAN's electronic permittivity was typically 5% off (HSE06's 2%), at worst 31% high or 66% low, and the top frequency 3%. Across 120 crystals, r²SCAN's static permittivity was typically 4% off below 20, and 21% above. Our DFT code gives the electrons' response and force constants. A repeat uses VASP. Our own scripts take slopes where runs give only forces or Berry phases, impose symmetry and sum rules, find the modes, and apply Gonze and Lee's formulas."}, "notes": ["Our DFT code calculated the response to a field and the vibrations at Γ by perturbation theory in LDA, for the relaxed crystal. The k-mesh may be coarse for the vibrations. It wasn't refined further, since a small error in their forces would change the static permittivity by under 4%."], "values": {"electronic_permittivity": 7.09, "static_permittivity": 35.4, "refractive_index": 2.663, "birefringence": 0.357, "lowest_optical_vibration_at_Γ_in_cm⁻¹": 73, "highest_vibration_at_Γ_without_the_longitudinal_shift_in_cm⁻¹": 461, "highest_vibration_at_Γ_with_the_longitudinal_shift_in_cm⁻¹": 517}, "structure": {"origin_choice": 2, "cell": {"a": 3.883, "c": 7.885}, "sites": [["Bi", "2c", 0.25, 0.25, 0.1576], ["O", "2a", 0.75, 0.25, 0], ["Br", "2c", 0.25, 0.25, 0.6517]], "relaxed_in": "LDA", "starting_structure": "a measured one from the Crystallography Open Database"}, "notes_on_the_results": {"notes": ["Electronic permittivity ε∞, with the ions held: 7.71 in the plane of a and b and 5.85 along c, with a mean of 7.09. Well below the gap and above the vibrations, the mean gives a refractive index of 2.663, and the birefringence is 0.357, with the lower index for a field along c.", "Born charges in e, as means over directions: Bi +4.99 (principal values +3.59, +5.68 and +5.68), O −3.15 (principal values −3.54, −3.54 and −2.36), Br −1.84 (principal values −2.15, −2.15 and −1.23).", "Static permittivity, with the ions free and the cell held: 47.4 in the plane of a and b and 11.3 along c, with a mean of 35.4. Of the 28.3 that the ions add to the mean, 21.1 comes from the vibration at 73 cm⁻¹ (kinetic energy 71% Br and 29% Bi) and 5.37 from that at 285 cm⁻¹ (95% O). The polar vibrations' mean frequency, weighted by what each adds and taken over inverse squares, is 83 cm⁻¹.", "Optical vibrations at Γ, without the longitudinal shift, in cm⁻¹: 73 (×2), 73* (×2), 98 (×2), 101*, 114, 164, 285* (×2), 387, 435 (×2), 461*. Those marked * are infrared-active. The lowest one's kinetic energy is 97% Bi, and the highest one's 95% O. With the field that a long polar wave brings, the highest frequency in any direction is 517 cm⁻¹."]}, "run_times": {"this_calculation": ["Our DFT code, LDA DFPT Γ-point phonons, permittivity and Born charges with their ground state (6 atoms, 128 k-points, 128-point k-mesh for the density and further k-points of its own for the field's response): 17 s on 4 vCPUs (AMD EPYC)."]}}